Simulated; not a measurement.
{"formula": "Ba2CaWN4", "space_group": "Pbca", "property": "relaxed structure and formation energy", "method": {"name": "r²SCAN", "program": "dft", "known_error": "On compounds other than oxides and halides in our tests, it missed measured formation enthalpies by 0.06 eV per atom and volumes by 1.6% on average. Its competing phases and elements may have used any of our builds. Put on one zero, their energies agreed within 0.13 meV per atom in nine of ten, but about one magnetic run in fifty ended in another state."}, "notes": ["A learned potential took the relaxation's first steps, and DFT finished it. No distortion of lower symmetry was looked for, except any that an order of spins or orbitals brings, so the crystal may be unstable against one.", "The values with spin–orbit coupling rest on a further run, with no atom moved. All the others leave it out.", "The hull is built from a list of measured and predicted phases of these elements, in the same method. Most of those were relaxed by a learned potential and then loosely by DFT, which in a few left the potential's cell as it was.", "In our tests the cohesive energies of 22 transition metals missed by 0.4 eV per atom on average, and a compound carries its elements' errors in proportion.", "A label such as Ba1 counts that element's sites, in the structure's order.", "The formation energy is relative to bcc Ba, fcc Ca, bcc W and N₂ molecules.", "The gap in r²SCAN is typically 20 to 30% too narrow, by our tests."], "values": {"formation_energy_eV_per_atom": -1.212, "energy_above_hull_meV_per_atom": 0, "cohesive_energy_eV_per_atom": 5.37, "band_gap_eV": 2.79, "gap_is_direct": false, "least_direct_gap_eV": 2.82, "density_g_per_cm3": 5.93, "volume_Å3_per_atom": 19.4, "magnetic_order": "none", "formation_energy_with_spin_orbit_eV_per_atom": -1.206, "band_gap_with_spin_orbit_eV": 2.79, "least_direct_gap_with_spin_orbit_eV": 2.81, "dimensions_of_bonding": 3, "is_polar": false, "nearest_neighbours_Å": {"W–N": 1.87, "Ca–N": 2.41, "Ba–N": 2.68}, "neighbours": {"Ba1": "7 N at 2.74 to 3.23 Å", "Ba2": "7 N (4 at 2.68 to 2.95 and 3 at 3.33 to 3.47 Å) and 2 W at 3.46 and 3.47 Å [1 more N at 3.81 Å]", "Ca": "5 N at 2.41 to 2.58 Å [distorted CaN₅ trigonal bipyramid]", "W": "4 N (2 at 1.87 and 2 at 1.88 Å) [WN₄ tetrahedron, angles 106 to 115°]", "N1 and N2": "1 W at 1.88 Å, 1 Ca at 2.42 to 2.49 Å and 4 Ba (3 at 2.74 to 3.04 and 1 at 3.41 to 3.47 Å)", "N3": "1 W at 1.87 Å, 1 Ca at 2.50 Å and 3 Ba (1 at 2.68, 1 at 2.76 and 1 at 3.23 Å)", "N4": "1 W at 1.87 Å, 2 Ca at 2.41 and 2.58 Å and 3 Ba (1 at 2.92, 1 at 2.99 and 1 at 3.33 Å)"}, "shortest_distances_of_other_pairs_Å": {"Ca–W": 3.18, "Ba–W": 3.42, "Ca–Ca": 3.54, "Ba–Ca": 3.58, "Ba–Ba": 3.63}, "lowest_mixture_of_other_formulas": [{"formula": "Ba3WN4", "space_group": "Pbca", "share_of_atoms": 0.5, "formation_energy_eV_per_atom": -1.139, "structure_is_from": "the Materials Project"}, {"formula": "BaCa2WN4", "space_group": "Pbca", "share_of_atoms": 0.5, "formation_energy_eV_per_atom": -1.249, "structure_is_from": "the Materials Project"}], "energy_above_that_mixture_meV_per_atom": -18}, "measured": ["Measured on Ba2CaWN4 (Fddd): volume 18.27 Å³/atom (293 K, diffraction)."], "structure": {"cell": {"a": 9.973, "b": 11.991, "c": 10.382}, "sites": [["Ba", "8c", 0.1188, 0.1439, 0.037], ["Ba", "8c", 0.1951, 0.617, 0.7383], ["Ca", "8c", 0.0351, 0.6041, 0.1163], ["W", "8c", 0.2177, 0.6223, 0.4062], ["N", "8c", 0.0879, 0.5316, 0.3278], ["N", "8c", 0.1317, 0.7267, 0.5127], ["N", "8c", 0.1688, 0.1963, 0.2916], ["N", "8c", 0.1716, 0.0319, 0.5076]], "relaxed_in": "r²SCAN", "before_relaxation": {"source": "a guess, made by putting other elements into another crystal's structure, and relaxing or resizing it with learned potentials", "space_group": "Pbca", "cell": {"a": 9.965, "b": 11.952, "c": 10.389}, "sites": [["Ba", "8c", 0.1187, 0.1449, 0.0361], ["Ba", "8c", 0.1951, 0.6153, 0.7372], ["Ca", "8c", 0.0336, 0.6042, 0.1169], ["W", "8c", 0.2168, 0.6223, 0.4056], ["N", "8c", 0.0858, 0.5315, 0.3288], ["N", "8c", 0.1315, 0.7273, 0.5127], ["N", "8c", 0.1699, 0.1955, 0.2905], ["N", "8c", 0.1726, 0.0312, 0.5068]]}}, "notes_on_the_results": {"notes": ["Through its 7 N, Ba1 shares a face with 1 Ba, edges with 4 Ba, 3 Ca and 3 W, and corners with 6 Ba, 2 Ca and 1 W. Through its 7 N, Ba2 shares a face with 1 Ba, edges with 3 Ba, 3 Ca and 3 W, and corners with 8 Ba, 3 Ca and 1 W. Through its 5 N, Ca shares edges with 6 Ba, 1 Ca and 1 W, and corners with 5 Ba and 3 W. Through its 4 N, W shares edges with 6 Ba and 1 Ca, and corners with 2 Ba and 3 Ca.", "Another structure of this formula, a measured one (COD 8101305) in space group Fddd, lies 12 meV per atom above the crystal.", "The relaxed crystal is itself among the listed phases, one built by analogy with a form of Ba₂CaMoN₄.", "No moments survive from a start with parallel spins.", "The band gap is indirect, from a point near k = (0, 0, 0.25) to Γ. At their nearest, the two edges' k-points lie 0.15 Å⁻¹ apart. The least direct gap lies at Γ. Here k is in the reciprocal axes of the conventional cell."]}, "run_times": {"relaxation_and_ground_state": ["The learned potential PET-MAD, first guess at the structure, which DFT may not use (64 atoms): 20 s on 4 vCPUs (AMD EPYC).", "r²SCAN single point, 2 runs (64 atoms): 17 s (36 k-points) and 26 s (8 k-points, spin-polarised) on 16 vCPUs.", "r²SCAN single point (64 atoms, 8 k-points): 24 s on 4 vCPUs (Intel Xeon).", "r²SCAN relaxation (64 atoms, 8 k-points, 5 steps): 40 s on 16 vCPUs (Intel Xeon).", "r²SCAN single point with band energies, 2 runs (64 atoms, 8 k-points): 25 s (bands at 11 k-points) and 1.7 min (bands at 47 k-points) on 16 vCPUs (Intel Xeon).", "r²SCAN+SOC single point with band energies, 2 runs (64 atoms, 8 k-points, bands at 13 k-points): 2.3 to 2.5 min each on 16 vCPUs (Intel Xeon).", "Together these used 2.2 vCPU-hours."]}}